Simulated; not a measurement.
{"title": "Selective deposition: a molecule's loss from a full layer of SiMe₂Cl₂ [dichlorodimethylsilane] on bare W(110), by heat", "notation": "A star marks what is bound to the surface. Where an atom or a bond is called the face's, it may be the layer's.", "scope": "Only a few sorts of loss were searched, and “the by-product” is whatever leaves the layer. The molecule's going back as it came isn't among them. What a scission leaves on the metal wasn't followed further.", "series": [{"series": "Selective deposition: a molecule's loss from a layer of SiMe₂Cl₂ [dichlorodimethylsilane] on each surface, by heat", "what_changes": "the surface"}, {"series": "Selective deposition: a molecule's loss from a layer of each inhibitor on bare W(110), by heat", "what_changes": "the inhibitor"}], "method": {"slab": "The slab was cut from the bulk crystal, with 4 atomic layers. The lowest 2 are held at the bulk's places. Its pattern was then repeated in a wider cell. It carries a layer of SiC₂H₆ and Cl from SiMe₂Cl₂, held by Si–W bonds (SiMe₂Cl₂ → SiC₂H₆* + 2 Cl*), with 3 in the cell, or 2.0 per nm². Learned potentials proposed that packing, and it's full by our own criterion. For each sort of loss up to three molecules were tried, from the half that the potential finds better held (or the nearest pairs, for a disulfide), and the easiest is given. A weaker one may go sooner, and the last ones later. For this record DFT relaxed all but the 42 held atoms of the slab's 117 (W₈₄Si₃C₆H₁₈Cl₆), in a periodic cell of 12.94 by 12.94 Å at 118° (1.48 nm²) that is 27.5 Å high.", "dft": "Plane-wave PAW DFT, with a cutoff of 510 eV (around which the plane waves fade out), a 2×2 mesh of k-points shifted from Γ by 0.5 and 0.5 of a step, Gaussian smearing of 0.2 eV and a dipole correction. Structures were converged on r²SCAN+rVV10's own forces, to 0.03 eV/Å unless a doubt says otherwise, by our optimiser, in which a learned potential only chooses the next point. Each energy is then a single point with a search for lower electronic states, magnetic ones included. The values in optB88-vdW, rev-vdW-DF2 and RPBE are such single points on r²SCAN+rVV10's structures, and not those methods' own minima or saddles. RPBE has no dispersion term, so can put a state that dispersion binds, as it does a large adsorbed molecule, far too high.", "search_for_reactions": "The sorts of reaction were chosen by rule, from the molecule's groups and the face's sites. Each was searched with the potential PET-MAD (PET-MAD-S 1.6, learned from r²SCAN without spin), with D3(BJ) added, from many conformers at a few sites of each kind, by climbing from half-made bonds and by driving them. DFT followed the likeliest paths of the likeliest sorts, going by their tops and by how firmly their products are held. A product is its own path's, and a lower one may lie at another site. A saddle has a negative curvature in DFT, and was followed down on both sides. No barrier was searched for between the layer and a path's own start. A lower path, or another reaction altogether, may exist.", "warnings": "The optimiser's points go through the program's interface for dynamics, which can warn of a trajectory's energy whenever the search jumps to an unrelated structure. A real change of electronic state at a given structure shows against its single point, and is then listed as a doubt.", "states": "All of these are r²SCAN+rVV10's, unless a key names another method. An atom's number is its place in the cell, and a bonded neighbour is any atom within about 1.3 times the sum of the covalent radii, which at a saddle can be a mere contact. Energies count from the surface before the step, with any arriving gas far away. An imaginary wavenumber is from DFT's curvature along a direction that the optimiser's model gave, so its size is a lower limit. The dipole is the whole cell's, and is positive where its positive end is on top. Lists of vibrations hold the other atoms still, and so can give a smaller imaginary one. Positions are those of the molecule and the atoms that hold it, with the vacuum along +z."}, "known_errors": ["This method's transition states missed our check against measurements: r²SCAN+rVV10 put 18 of 19, mostly of small molecules on silicon and metals, lower against the gas than experiments do, and was off by 0.38 eV on average (76% of their mean size, or 3.7 decades in a rate at 250 °C), and rev-vdW-DF2 by 0.30 eV (59%). A second check judged r²SCAN+rVV10's mean errors by pass marks that we fixed beforehand. Its measurements are mostly of small molecules, and its desorptions mostly of weakly bound ones, near 200 K. The 55 free-energy barriers to desorption from metals were 22% off, mostly too high, which passes, but is no better than guessing one value for all (rev-vdW-DF2 was 30% off, mostly too low, and misses). Without Au and Ag r²SCAN+rVV10's error is 32%, which would miss. The 31 on bare oxides and graphite were 18% off, which passes (rev-vdW-DF2 was 29% off, and misses). The 20 prefactors of desorption were 1.5 decades off, mostly too high, which only just passes, but is no better than guessing one value for all. The 16 free-energy barriers to a first reaction on metals were 26% off, mostly too low, which misses (rev-vdW-DF2 was 26% off, mostly too low, and misses). The 14 free-energy barriers to a layer's decomposition on metals were 51% off, mostly too high, which misses, and is no better than guessing one value for all (rev-vdW-DF2 was 50% off, and misses). The worst was four times too high, in a perfect layer that left its fragments no free site, and 3 more layers gave no value. The 10 chances that a precursor reacts at a collision were 4.2 decades off, too high in 8, which misses, and is no better than guessing one value for all (rev-vdW-DF2 was 4.0 decades off, too high in 8, and misses). About half of those references are our estimates from the dose that saturates a face, whereas the calculation is for its best site. The 12 chances that H₂ or CH₄ reacts at a collision with a metal were 1.6 decades off, too high in 12, which passes (rev-vdW-DF2 was 1.0 decades off, too high in 10, and passes). The 43 full layers' densities were 27% off, which misses. On metals the outcome was right for 42 of 43 molecules that react on heating, and 18 of 27 that leave whole, which misses. Another 5 of its slowest cases hadn't ended. No rate was checked for a precursor of Mo, Ru or Hf, on a native oxide, or for any precursor on a layer.", "Outside the rates, energies are electronic ones, extrapolated to no smearing, with no zero-point, thermal or entropy terms and no spin–orbit coupling. They hold for this slab and coverage, and the slab's size wasn't varied for this case.", "The layer is one small, perfect patch, and its neighbours' rearranging adds noise to every energy. A molecule beside a gap, a step or an earlier loss may go much sooner. One that has made further bonds to the face or to its neighbours, which this layer leaves out, may go much later.", "These are calculated steps on ideal slabs, and no forecast of whether or where a film grows, even where the methods agree. A rule that we built on such steps called 22 of 50 published cases of selective deposition rightly (44%), where always saying “no selectivity” gets 25."], "doubts": ["Only the scission of one of each molecule's Si–C bonds was searched. Its other bonds may part far sooner.", "Some of these results are doubtful; see the notes after them."], "reactions": [{"sort": "Si–C scission", "equation": "C₂H₆Si* → CH₃* + CH₃Si*", "reacting_bonds": {"where_the_path's_search_began": "with the C brought to a W atom bonded to one C, one Si and ten W, for the second molecule that was tried", "bonds_to_break": ["Si85–C90"], "pairs_that_the_search_drew_together": ["C90–W74"]}, "outcome": "One saddle was found on the path.", "doubts": ["Some of these results are doubtful; see the notes after them."], "values": [{"quantity": "energy of the highest saddle, from the surface before it", "eV": {"r²SCAN+rVV10": 0.43, "optB88-vdW": 0.36, "rev-vdW-DF2": 0.37, "RPBE": 0.38}, "agreement": "The slab's 3 methods with dispersion agree on the sign, and span 0.07 eV, or 16% of r²SCAN+rVV10's value. RPBE, without dispersion, has the same sign as r²SCAN+rVV10."}, {"quantity": "reaction energy with all the products on the surface, from the surface before it", "eV": {"r²SCAN+rVV10": -0.12, "optB88-vdW": -0.06, "rev-vdW-DF2": -0.08, "RPBE": -0.02}, "agreement": "The slab's 3 methods with dispersion agree on the sign, and span 0.06 eV, or 50% of r²SCAN+rVV10's value."}], "states": [{"state": "the path's start", "is": "a minimum", "energy_eV": 0.0, "lengths_Å": {"Si85–C90": 1.92, "C90–W74": 2.62}}, {"state": "the saddle", "is": "a saddle", "energy_eV": 0.43, "lengths_Å": {"Si85–C90": 2.36, "C90–W74": 2.38}, "imaginary_wavenumber_per_cm": 184, "bonded_neighbours_Å": {"W74": "C90 2.38, Si85 2.51, 10 W at 2.68 to 3.27", "Si85": "C86 1.88, C90 2.36, W77 2.46, W74 2.51, W73 2.58, W78 3.07", "C90": "H93 1.09, H91 1.09, H92 1.10, Si85 2.36, W74 2.38"}, "bader_charges_e": {"W74": 0.26, "Si85": 0.72, "C90": -0.46}, "work_function_eV": 4.06, "dipole_e_Å": 0.81, "other_bonds_since_the_reactants": "W74–H92 and W80–Cl94 parted"}, {"state": "the path's end", "is": "a minimum", "energy_eV": -0.12, "lengths_Å": {"Si85–C90": 3.22, "C90–W74": 2.49}, "bonded_neighbours_Å": {"W74": "Si85 2.49, C90 2.49, 10 W at 2.63 to 3.42", "Si85": "C86 1.88, W77 2.43, W74 2.49, W73 2.61, W78 2.90", "C90": "H92 1.09, H93 1.09, H91 1.13, W79 2.23, W74 2.49"}, "bader_charges_e": {"W74": 0.18, "Si85": 0.54, "C90": -0.49}, "work_function_eV": 3.99, "dipole_e_Å": 0.86, "other_bonds_since_the_reactants": "W66–Cl106, W77–Cl94 and W79–C90 formed, and W74–H92, W79–Cl117 and W80–Cl94 parted"}], "vibrations_at_its_top": {"method": "r²SCAN+rVV10, harmonic, with imaginary wavenumbers written as negative", "moving_atoms": "CH3Si", "zero_point_energy_less_the_reactants_eV": -0.03, "wavenumbers_per_cm": [3131, 3061, 2968, 1432, 1421, 1213, 719, 593, 528, 362, 282, 266, 201, 186, -165]}, "positions_Å": {"the saddle": "W73 7.53 3.35 12.75; W74 7.27 6.08 12.72; W77 10.08 4.41 12.59; W78 9.85 7.08 12.71; Si85 8.61 4.91 14.49; C86 9.15 4.87 16.29; C90 7.11 6.66 15.03; H91 6.47 5.98 15.60; H92 6.51 7.57 14.91; H93 7.95 6.98 15.65", "the path's end": "W73 7.50 3.35 12.77; W74 7.22 6.11 12.72; W77 10.15 4.33 12.65; W78 9.83 6.97 12.68; W79 7.15 8.73 12.65; Si85 8.64 5.00 14.44; C86 8.95 5.27 16.27; C90 6.89 7.70 14.61; H91 6.81 6.59 14.79; H92 5.98 8.07 15.07; H93 7.75 8.01 15.20"}, "notes_on_the_results": {"doubts": ["By the saddle, W80–Cl94 parted too. The energies include that."]}}], "rates": {"about": "Rates are by transition-state theory, from each named method's energies on r²SCAN+rVV10's structures, with a value for each temperature. The spread is the range of the methods' logarithms. rev-vdW-DF2 and optB88-vdW are close kin, so their agreement shows little. Gases are ideal, with their translation, rigid rotation, symmetry number and spin. Calculated vibrations are r²SCAN+rVV10's harmonic ones, of the whole molecule and of the surface's light atoms that it engages. A small imaginary one counts as real, and any under 50 cm⁻¹ is raised to that. Estimated vibrations come from a rule of ours, which turns a gas's rigid motions into soft vibrations and is fitted to calculated ones, so their prefactors are only typical ones. On 919 calculated states, most of them outside that fit, it misses the free energy's thermal part by 12% on average (about 13-fold in a rate at 280 °C), and by far more with bulky ligands, so it's shifted to match a like calculated state where there is one. “At once” marks a constant over kT/h, about 10¹³ s⁻¹, where this theory fails and no spread is given. A reaction's rate is how fast an unreacted site is converted for good, if that were its only reaction. A product can fall back until its by-product leaves, or until a further step uses it up, which is assumed to take a second. Only the time that a site spends unreacted is counted, so a rate can exceed that step's. Tunnelling, other conformers and a weakly bound molecule's free gliding are left out, so the spread isn't the whole error. These are single steps on an ideal face, and not rates of growth.", "celsius": [150, 250, 350, 450], "reactions": [{"equation": "C₂H₆Si* → CH₃* + CH₃Si*", "note": "By r²SCAN+rVV10 at 150 °C its product mostly falls back, so its rate rests on the assumed further step, and would be higher if that is quicker, as when its parts move apart on the metal or one of them desorbs.", "vibrations": "calculated and estimated", "over_its_transition_state": {"log10_prefactor_per_second_at_250_C": 13.2, "arrhenius_activation_energy_eV_at_250_C": {"r²SCAN+rVV10": 0.43, "rev-vdW-DF2": 0.37, "optB88-vdW": 0.36}, "log10_rate_constant_per_second": {"r²SCAN+rVV10": [8.1, 9.1, 9.8, 10.2], "rev-vdW-DF2": [8.8, 9.7, 10.2, 10.7], "optB88-vdW": [8.9, 9.7, 10.3, 10.7], "spread": [0.8, 0.6, 0.5, 0.5]}}, "log10_reverse_rate_constant_per_second": {"r²SCAN+rVV10": [6.4, 7.7, 8.7, 9.3], "rev-vdW-DF2": [7.6, 8.7, 9.5, 10.0], "optB88-vdW": [8.0, 9.0, 9.8, 10.3], "spread": [1.6, 1.3, 1.1, 1.0]}, "log10_rate_of_first_reaching_its_product_per_site_per_second": {"r²SCAN+rVV10": [8.1, 9.1, 9.8, 10.2], "rev-vdW-DF2": [8.8, 9.7, 10.2, 10.7], "optB88-vdW": [8.9, 9.7, 10.3, 10.7], "spread": [0.8, 0.6, 0.5, 0.5]}, "log10_rate_per_site_per_second": {"r²SCAN+rVV10": [1.7, 1.4, 1.1, 0.9], "rev-vdW-DF2": [1.3, 1.0, 0.8, 0.6], "optB88-vdW": [0.9, 0.7, 0.5, 0.4], "spread": [0.8, 0.7, 0.6, 0.5]}}]}, "notes_on_the_results": {"doubts": ["In C₂H₆Si* → CH₃* + CH₃Si* nothing was followed to the gas. Its products lie where the path ended, which may be far above their lowest places. So the molecule may decompose nearly as fast as it crosses that top."]}, "run_times": ["r²SCAN+rVV10 relaxation, with the learned potential PET-MAD choosing the steps (117 atoms): 103 s on 16 vCPUs (AMD EPYC).", "r²SCAN+rVV10 single point, with a search for lower electronic states, 4 runs (117 atoms): 1,382 to 4,059 s each on 16 vCPUs (Intel Xeon).", "search for the step's paths with the learned potential PET-MAD and D3(BJ) (117 atoms): 1,183 s on 32 vCPUs (Intel Xeon).", "r²SCAN+rVV10 search for saddles and their ends in the DFT code, with the learned potential PET-MAD choosing the steps (117 atoms): 9,434 s on 16 vCPUs (Intel Xeon).", "rev-vdW-DF2 single point, with a search for lower electronic states (117 atoms): 873 s on 16 vCPUs (Intel Xeon).", "optB88-vdW single point, with a search for lower electronic states (117 atoms): 1,152 s on 16 vCPUs (Intel Xeon).", "RPBE single point, with a search for lower electronic states (117 atoms): 1,518 s on 16 vCPUs (Intel Xeon).", "rev-vdW-DF2 single points on 2 structures in the DFT code, with a search for lower electronic states (117 atoms): 3,095 s on 16 vCPUs (Intel Xeon).", "optB88-vdW single points on 2 structures in the DFT code, with a search for lower electronic states (117 atoms): 958 s on 16 vCPUs (AMD EPYC).", "RPBE single points on 2 structures in the DFT code, with a search for lower electronic states (117 atoms): 944 s on 16 vCPUs (AMD EPYC).", "r²SCAN+rVV10 force constants by finite differences in the DFT code, 4 runs (117 atoms): 406 to 4,264 s each on 16 vCPUs (Intel Xeon)."]}